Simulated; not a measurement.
{"formula": "Ti4ZnAlO2", "space_group": "P-6m2", "property": "magnetic moments under pressure", "method": {"name": "r²SCAN, from cells of slightly less and more volume with the shape and atoms relaxed, at 0 K", "program": "dft", "known_error": "In our tests of r²SCAN on three strongly magnetic metals, the net moment's fall with pressure was within 12% of the measured one in two of them, but three times too small in YFe₂, and in 29 crystals whose d ln m/d ln V was 1 or more, another meta-GGA found no magnetic order in half, and typically differed by a factor of two in the rest."}, "notes": ["The remaining notes are on the crystal's structure and ground state.", "r²SCAN can give a metal moments that are too large, or that the real one lacks, and can choose the wrong order."], "caution": "The crystal's structure or ground state is in some doubt; see the notes after the results.", "values": {"log_moment_slope_with_log_volume": 0.17, "hydrostatic_bulk_modulus_GPa": 160}, "structure": {"cell": {"a": 2.911, "c": 13.988}, "sites": [["Ti", "2g", 0, 0, 0.3424], ["Ti", "2h", "1/3", "2/3", 0.1561], ["Zn", "1a", 0, 0, 0], ["Al", "1d", "1/3", "2/3", 0.5], ["O", "2i", "2/3", "1/3", 0.2482]], "relaxed_in": "r²SCAN", "starting_structure": "a calculated one from the Open Quantum Materials Database"}, "ground_state": {"method": "r²SCAN", "program": "dft", "energy_above_hull_meV_per_atom": 116, "magnetic_order": "ferromagnetic", "kind_of_order_is_decided_in_this_method": false}, "notes_on_the_results": {"notes": ["With 2% less and more volume (steps of 0.02 in ln V), and the shape and atoms relaxed, in the same magnetic order, the pressure changes by +3.35 and −3.07 GPa, which is a bulk modulus of 160 GPa. Each 1% of volume changes a by 0.35% and c by 0.29%.", "The integral of the spin density's size, which is 0.22 μB per atom, changes by −0.34% when squeezed and by +0.33% when stretched, so d ln m/d ln V is 0.17. The net moment changes by −0.003 and +0.003 μB per formula unit.", "The remaining notes are on the crystal's structure and ground state.", "The magnetic order is undecided, since the lowest states are too close to rank with confidence."]}, "run_times": {"this_property": ["r²SCAN relaxation in a fixed cell, 5 runs (8 atoms, 1,156 k-points, spin-polarised): from 16 s (3 steps) to 59 s (4 steps) on 16 vCPUs, summing to 2.8 min."]}}